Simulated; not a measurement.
{"film": "amorphous In–Ga–Zn oxide (In:Ga:Zn = 1:3:2)", "defect": "one added H", "series": "Added H atoms in amorphous In–Ga–Zn oxide (In:Ga:Zn = 1:3:2), from site to site", "method": "Plane-wave PAW DFT in our DFT code, at the one k-point (¼, ¼, ¼) and at the film's own fixed lattice. r²SCAN found the structures, with the middle of a smooth cutoff at 330 eV in the searches and then at 540 eV. HSE06, DD-PBE0 and HISS are single points at those structures, at 510 eV. DD-PBE0 has 1/ε∞ = 0.294 of exact exchange, by the film's calculated ε∞, and HISS is a double range-separated hybrid. An even number of electrons was relaxed without spin, and then tested for a lower magnetic state in r²SCAN, but in the hybrids only at saddles with a narrow gap. \"HSE06, relaxed\" is no single point, but has each structure converged again in HSE06. At each charge DFT relaxed starting structures about the site, and for a full shell that stayed there a learned potential proposed more. The lowest form at the site was taken, which needn't be the lowest in the cell. Where hops were searched, it then settled, step by step, into any lower minimum that it reaches with its electrons kept, either over less than 0.2 eV or, if that minimum is no hop away, by a way no higher than its lowest hop. Values are for the settled form unless they say otherwise. H was searched throughout one sphere, of radius 3.5 Å about an O, so its forms lie at different places. At +1 it's a hydroxyl. At −1 it was searched as H⁻ on metal, and separately as a hydroxyl beside two electrons that metals trap within 4.2 Å of the H, and a level takes the lower of those in each method unless it says otherwise. That second search mostly began by drawing two metals together as the O between them made way. It had no learned potential, hops or settling, so how fast its form arises is unknown, and charge 0 wasn't started from it. A formation energy has the Fermi level at the conduction edge, counts O from ½O₂ and H from ½H₂ at rest, and has Kumagai and Oba's correction for a charge's images. A level (q/q′) is the Fermi level at which those charges tie. Levels are counted from the same method's conduction edge in the perfect cell, with its atoms at rest, so a negative one is in the gap and a positive one in the band. That edge is at Γ, from a 2×2×2 mesh. Electrons that spread over more than a quarter of the atoms are the band's, and give no value. Atoms' shares and charges, lengths and harmonic wavenumbers are r²SCAN's. A free energy adds the ideal gas and three modes for each atom that comes or goes, and no other change in the film's vibrations or edges. To see whether the glass itself had relaxed, each full shell's form was undone, with any missing O put back in the best of up to 25 holes. A form one hop away wasn't, and may include such a gain. It's the end of one of the lowest few hops, and others may end lower. In, Ga and Zn count as bonded to O within 2.65, 2.35 and 2.5 Å, and to H within 2.45, 2.2 and 2.25. A bond to O is broken or made if it passes that by 0.15 Å on both sides. Coordinates are in Å from the O, the vacant site, the H or the middle of two H.", "film's_making": "The film is modelled by 8 cubic, periodic and stoichiometric cells of 168 atoms, with no surface and no hydrogen of their own. A learned potential cooled each from a melt, at 10 K/ps from 1,900 to 700 K, at no pressure. r²SCAN relaxed the cells to zero pressure, though a cube keeps a shear stress of about 1 GPa, and aged them: it put a vacancy (neutral, and +2) or a proton at each O, or a hydride beside each metal atom, relaxed, undid that and relaxed again, and kept any form that was over 0.04 eV lower with no O–O or metal–metal bond. A wider search can still find lower ones. A sputtered or ALD film isn't made so, and its structure may differ.", "known_errors": "At 34 sites r²SCAN's search was repeated with twice the effort and another seed. Of their 60 forms, 49 kept their energy within 0.05 eV. Seven came out lower, by up to 0.4 eV (about 30% of r²SCAN's gap), and four higher, by up to 0.75. Forms in five compositions were relaxed again in cells eight times as large, in r²SCAN at the lower cutoff and with no new search. Some bare vacancies then gave their electrons to the band, and fell by 0.4 to 1.5 eV (30% of r²SCAN's gap or more), so the small cell can hold forms that a film wouldn't. They were all three neutral ones whose filled level lay within 0.3 eV of the conduction edge, three of 13 from there to 0.7, and seven of nine at +1 within 0.6, but none of 13 deeper forms. With electrons kept at the defect, 39 levels moved by 0.05 eV (root mean square; 4% of that gap), and 81 formation energies by 0.06, but 20 others, in which more than five atoms move over 0.5 Å, by 0.18 (15%). At the same structures, 16 r²SCAN levels differed in VASP by 0.04 eV, and 40 formation energies by 0.07 (root mean squares; 3 and 5% of the gap). From each method's conduction edge, 29 levels lay on average 0.57 eV higher in r²SCAN than in the RPA with G₀W₀'s edge, and 0.40 higher in HSE06 (19 and 14% of G₀W₀'s gap). DD-PBE0's and HISS's differed from the RPA's by 2 and 5% of it (root mean squares), though their gaps are 17% wider. Those tests were made before the hydroxyl was searched at −1. With about twice the starts its energy stayed within 0.05 eV at 17 of 24 sites, fell at six, by up to 0.3 eV (about 25% of r²SCAN's gap), and rose at one, by 0.4. A site then also starts from the whole cell's other minima, which lowered about one in eight, by a median of 0.3 eV and up to 1.2. Others may be missed by as much. In cells eight times as large, 20 forms with two electrons trapped beside one H were relaxed again too. Five of the nine whose filled level lay over r²SCAN's conduction edge or within 0.3 eV of it gave them to the band, but none of 11 deeper ones. With their electrons kept, their levels moved by 0.05 eV (root mean square; 3% of r²SCAN's gap). With the hydroxyl, 13 r²SCAN levels differed in VASP by 0.02 eV (2% of the gap), and 11 lay on average 0.57 eV over the RPA's, HSE06's 0.36 over, DD-PBE0's 0.04 under and HISS's 0.06 over (19, 12, 1 and 2% of G₀W₀'s gap). The correction for images puts its whole charge at the H, which by a model of two point charges lowers its level by about 0.02 eV.", "lab_check": "We found no measured thermodynamic level or formation energy of this defect in an amorphous film, so those and their trends with composition are unchecked. r²SCAN and HSE06 make H a shallow donor in crystalline ZnO, In₂O₃ and β-Ga₂O₃, as H or muonium is observed to be, while DD-PBE0 and HISS put its (+1/−1) level 0.3 eV under β-Ga₂O₃'s conduction edge. In dense amorphous InGaZnO₄ each method makes the lowest H⁺ stabler than the lowest H⁻ up to the conduction edge, in all eight cells, and in HSE06 no neutral atom was stable at any of 58 sites, as measured carriers and muons imply. A hydroxyl beside two trapped electrons, which was searched after that check, is stabler than the cell's lowest H⁺ at the edge in one of them in DD-PBE0 and HISS, and in none in r²SCAN or HSE06. With no bar set, H⁻'s filled level there (at the 50 or so sites where it stood out from the valence band) was on average 27% shallower in HSE06 than a measured state that grows with H but may be OH's, and 3 to 6% deeper in HISS and DD-PBE0. Five of hydrogen's harmonic wavenumbers in crystalline ZnO and In₂O₃ were 5.3% from measured ones in r²SCAN (root mean square, with the stretches' anharmonicity taken out), which just misses our bar of 5%. HSE06's gap of amorphous InGaZnO₄ is 21% under measured ones, and DD-PBE0's and HISS's are 8 to 9% over.", "cell": {"atoms": "In12 Ga36 Zn24 O96", "side_Å": 12.84, "film's_density_g/cm³": 5.48}, "site": "cell 8, site 146, an O that was chosen at random, apart from its cell's others", "cell's_gap_eV": {"r²SCAN": 1.59, "HSE06": 2.72, "DD-PBE0": 3.86, "HISS": 3.68, "HSE06, relaxed": 2.79}, "calculated_static_permittivity_in_the_correction": 11.3, "charges": [{"charge": "+1", "starting_structures": "54, of which 12 went to another place or bonding", "hydrogen_is": "a hydroxyl", "hydrogen": [{"nearest_O_Å": 0.971, "next_O_Å": 2.17, "between_those_O_Å": 2.73, "nearest_O's_metals": "Zn at 2.01 Å (4 O), In at 2.21 Å (5 O), Zn at 2.23 Å (4 O)", "Bader_charge_e": 0.58}], "from_the_chosen_site_Å": 4.17, "film's_change": {"furthest_move": "O by 0.33 Å"}, "atoms_within_3.5_Å_xyz": "H 0.00 0.00 0.00; O -0.80 0.24 -0.49; O 0.72 -2.02 -0.29; Zn -2.23 0.33 0.92; In -0.75 -1.55 -1.78; Zn -0.14 2.14 -1.46; O -1.09 0.71 2.49; Ga 0.06 -2.41 1.46; O 1.07 -1.25 2.50; O 1.73 1.75 -1.74; O -1.76 -2.26 1.14; O 0.30 -0.45 -3.20; O 2.09 2.44 1.10; Zn 2.12 0.12 -2.72", "H's_wavenumbers_cm⁻¹": [3660, 871, 841], "formation_energy_eV": {"r²SCAN": -0.82, "HSE06": -0.59, "DD-PBE0": -0.13, "HISS": -0.24, "HSE06, relaxed": -0.57}, "of_which_the_images'_correction_in_r²SCAN_eV": 0.14}, {"charge": "0", "searched_without": "any start from the hydroxyl beside trapped electrons, which with one electron may be a form too, and the lowest", "starting_structures": "2, of which 1 trapped their charge elsewhere in the film and 1 gave electrons to the conduction band", "no_form": "r²SCAN found none here, and the hybrids weren't tried."}, {"charge": "−1", "searched_as": "H⁻ on metal", "starting_structures": "45, of which 11 went to another place or bonding and 8 gave electrons to the conduction band", "hydrogen_is": "H on metal", "hydrogen": [{"nearest_O_Å": 2.632, "its_metals": "Zn at 1.82 Å (3 O), In at 1.96 Å (4 O), Zn at 2.00 Å (3 O)", "Bader_charge_e": -0.49}], "from_the_chosen_site_Å": 3.27, "film's_change": {"furthest_move": "O by 1.80 Å", "move_over_0.5_Å": "4 O and 1 Zn", "bonds_broken": "1 In–O and 2 Zn–O", "bonds_made": "1 In–O, 1 Ga–O and 3 Zn–O"}, "atoms_within_3.5_Å_xyz": "H 0.00 0.00 0.00; Zn 1.35 1.17 0.31; In -1.49 -0.44 1.19; Zn -0.36 0.20 -1.96; O -1.20 1.78 -1.52; O 2.50 0.02 1.34; O -0.09 -1.06 2.71; O 1.16 -0.78 -2.61; O 1.94 1.60 -1.57; O -1.61 -2.47 0.59; Ga 1.64 -1.38 2.19; O -3.10 -0.05 -0.31; O -1.83 1.30 2.19; O 0.83 2.79 1.19; O 1.58 -2.67 0.86; O -1.36 -1.39 -2.90", "H's_wavenumbers_cm⁻¹": [1256, 916, 732], "formation_energy_eV": {"r²SCAN": 0.87, "HSE06": 0.72, "DD-PBE0": 0.24, "HISS": 0.36, "HSE06, relaxed": 0.68}, "of_which_the_images'_correction_in_r²SCAN_eV": 0.09, "to_add_for_a_free_energy_eV": {"for its H, against 0.05 bar of H₂": {"100 °C": 0.3}}}, {"charge": "−1", "searched_as": "a hydroxyl beside two trapped electrons", "starting_structures": "97, of which 34 went to another place or bonding and 40 gave electrons to the conduction band. The structure given was relaxed from a minimum of another search in this cell", "hydrogen_is": "a hydroxyl", "hydrogen": [{"nearest_O_Å": 0.975, "next_O_Å": 2.22, "between_those_O_Å": 3.13, "nearest_O's_metals": "Zn at 2.09 Å (4 O), Zn at 2.14 Å (4 O), In at 2.28 Å (5 O)", "Bader_charge_e": 0.57}], "trapped_electrons": {"of_the_highest_filled_level": "Ga with 3 O has 19% (and gains 0.57 e), In with 5 O has 17% (and gains 0.57 e)", "closest_of_those_metals": "Ga–In at 2.59 Å, against 3.28 in the perfect film"}, "from_the_chosen_site_Å": 3.1, "film's_change": {"furthest_move": "Zn by 1.52 Å", "move_over_0.5_Å": "2 Zn, 8 O and 2 Ga", "bonds_broken": "1 In–O, 1 Ga–O and 5 Zn–O", "bonds_made": "1 Ga–O and 8 Zn–O"}, "atoms_within_3.5_Å_xyz": "H 0.00 0.00 0.00; O 0.28 -0.93 -0.06; O -1.42 1.65 0.47; Zn 2.22 -0.35 0.64; O 0.38 1.54 -1.81; Zn 0.29 -1.22 -2.14; Ga -2.46 0.32 -0.21; O 1.52 1.18 1.62; Zn -0.39 1.44 2.21; In -0.85 -1.97 1.63; O -2.50 -1.56 0.17; O -1.16 -0.29 2.75; Ga -0.49 2.89 -0.78; O 2.79 0.08 -1.21; O -2.32 0.19 -2.04; Ga 2.21 1.73 -1.79", "H's_wavenumbers_cm⁻¹": [3580, 917, 848], "trapped_electrons'_Kohn–Sham_level_eV": {"r²SCAN": -0.79, "HSE06": -1.53, "DD-PBE0": -2.55, "HISS": -2.17, "HSE06, relaxed": -1.57}, "formation_energy_eV": {"r²SCAN": 0.3, "HSE06": 0.07, "DD-PBE0": -0.4, "HISS": -0.21, "HSE06, relaxed": 0.03}, "of_which_the_images'_correction_in_r²SCAN_eV": 0.07, "relaxed_at_+1,_in_r²SCAN_at_the_lower_cutoff": {"over_the_form_given_at_+1_eV": 0.88, "film's_furthest_atom_from_its_first_place_Å": 1.11}}], "level_(+1/−1)_from_the_conduction_edge_eV": {"r²SCAN": 0.56, "HSE06": 0.33, "DD-PBE0": -0.14, "HISS": 0.01, "HSE06, relaxed": 0.3}, "that_level_with_each_form_at_−1_eV": {"searched as H⁻ on metal": {"r²SCAN": 0.85, "HSE06": 0.66, "DD-PBE0": 0.19, "HISS": 0.3, "HSE06, relaxed": 0.63}, "searched as a hydroxyl beside two trapped electrons": {"r²SCAN": 0.56, "HSE06": 0.33, "DD-PBE0": -0.14, "HISS": 0.01, "HSE06, relaxed": 0.3}}, "stable_charge_at_the_conduction_edge,_before_any_hop": {"r²SCAN": "+1", "HSE06": "+1", "DD-PBE0": "−1", "HISS": "+1", "HSE06, relaxed": "+1"}, "those_methods_agree_on_it": false, "repeats": [{"method": "Exact exchange with RPA correlation in our DFT code, on r²SCAN's orbitals, with a screening cutoff of 200 eV and at the same k-point and structures. The program warns of so coarse a mesh, but in one InGaZnO₄ cell a 2×2×2 one moved a level and two barriers by under 0.01 eV (about 1% of a barrier). The gap and the edge are G₀W₀'s, on r²SCAN, with a 2×2×2 mesh and a screening cutoff of 100 eV, and the images' correction is r²SCAN's.", "cell's_gap_eV": 3.2, "level_(+1/−1)_with_the_first_form_at_−1,_from_the_conduction_edge_eV": 0.19}], "notes": ["At charge +1, it settled outside the places or the bonding that were searched, and the values are for where it went.", "In the first form at −1, the film doesn't go back once the defect is undone, but in r²SCAN stays 0.90 eV over where it began.", "In the second form at −1, the film doesn't go back once the defect is undone, but in r²SCAN stays 0.16 eV over where it began."], "note_on_the_runs": "A run of rough relaxations has up to four, with the time of all and the steps of the longest.", "run_times": ["rough r²SCAN relaxations of a search, in our DFT code, 32 runs (168 to 169 atoms): 57 to 677 s each on 8 vCPUs (AMD EPYC, Intel Xeon).", "relaxations with a learned potential, and not DFT, 2 runs (169 atoms): 4 to 8 s each on one shared H100.", "r²SCAN relaxation and single point, in our DFT code, 6 runs (168 to 169 atoms): 190 to 330 s each on 8 vCPUs (AMD EPYC).", "single points in HSE06, DD-PBE0, HISS, with the search for lower states, in our DFT code, 3 runs (168 to 169 atoms): 42 to 48 s each on one H200.", "HSE06 relaxation and single point, in our DFT code, 3 runs (168 to 169 atoms): 22 to 28 s each on one H200.", "r²SCAN force constants by finite differences, in our DFT code, 3 runs (169 atoms): 266 to 566 s each on 8 vCPUs (AMD EPYC).", "the molecule H₂ in each method, in our DFT code (2 atoms): 68 s on one H200.", "rough r²SCAN relaxations of a search, in our DFT code, 27 runs (168 to 169 atoms): 129 to 2,250 s each on 4 vCPUs (AMD EPYC, Intel Xeon).", "single points in HSE06, DD-PBE0, HISS, with the search for lower states, in our DFT code (169 atoms): 44 s on one H100.", "HSE06 relaxation and single point, in our DFT code (169 atoms): 28 s on one H100.", "single point with r²SCAN, then GW, in our DFT code (168 atoms): 41 s on one H200.", "single point with r²SCAN, then the RPA, in our DFT code, 2 runs (169 atoms): 87 to 94 s each on one H200.", "single points in r²SCAN, HSE06, DD-PBE0, HISS, with the search for lower states, in our DFT code (168 atoms): 141 s on one H200.", "single points in HSE06, with the search for lower states, in our DFT code (168 atoms): 35 s on one H200."]}